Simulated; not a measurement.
{"formula": "TiTaVIr", "space_group": "Pmmm", "property": "orbital make-up of the electronic states", "method": {"name": "r²SCAN, with Löwdin's projections of the states", "program": "our DFT code", "known_error": "In our tests on 61 crystals, our DFT code and VASP agreed within 0.05 eV on a centre and 1 point on a share nine times in ten, but another choice of orbitals often changes a share by 10 to 60% of itself, and typically moves a centre by 0.1 eV, or by 0.3 for an early metal's d and 0.7 for a metal's p."}, "notes": ["Our DFT code projects the states on free atoms' orbitals, made orthogonal by Löwdin's method, and our own script averages over energy, so counts and shares are approximate.", "A shell's centre is the mean energy of the middle 80% of its filled states, over all its element's atoms, and its marks are the means around their 10% and 90% points. Its count includes its share of the bonds, so a formally empty shell has one too.", "Energies are from the Fermi level, and states are counted down to −12 eV, or −17 for Ti 3d, Ta 5d and V 3d. A shell may have gaps between its marks, so its centre is a mean and needn't be a level. Weight in a distant band can pull a mark far out, and the centre too.", "Densities of states are of both spins, and are converged to about 5%, except beside narrow peaks and in dips. Those at the Fermi level are averaged over about 0.1 eV, so beside a steep edge they take in its tail.", "The rest of the states lies in shells that aren't named, such as most elements' outer s, or in no orbital, as between the atoms. Most metals' empty p shells aren't projected on, so their neighbours' counts and shares take in part of that weight.", "These states are calculated without spin–orbit coupling, which would split Ir 5d and Ta 5d.", "The remaining notes are on the crystal's structure and ground state.", "r²SCAN can give a metal moments that are too large, or that the real one lacks, and can choose the wrong order."], "values": {"filled_shells": {"Ti 3d": {"electrons_per_atom": 2.9, "centre_eV": -2.14, "lower_mark_eV": -4.8, "upper_mark_eV": -0.4}, "Ta 5d": {"electrons_per_atom": 4.1, "centre_eV": -2.66, "lower_mark_eV": -5.2, "upper_mark_eV": -0.7}, "V 3d": {"electrons_per_atom": 4.0, "centre_eV": -1.33, "lower_mark_eV": -3.6, "upper_mark_eV": -0.3}, "Ir 5d": {"electrons_per_atom": 7.8, "centre_eV": -4.03, "lower_mark_eV": -5.3, "upper_mark_eV": -2.4}}, "states_at_the_fermi_level_per_eV_per_atom": 0.55, "mean_states_per_eV_per_atom_in_ranges_from_the_fermi_level": {"−1.5 to 0 eV": 0.95, "−0.3 to 0 eV": 0.74, "0 to 0.3 eV": 0.64, "0 to 1.5 eV": 0.96}, "shares_at_the_fermi_level_percent": {"V 3d": 42, "Ti 3d": 18, "Ta 5d": 14, "Ir 5d": 10, "the rest": 16}, "states_at_the_fermi_level_per_eV_per_atom_of_its_element": {"Ti 3d": 0.39, "Ta 5d": 0.31, "V 3d": 0.92, "Ir 5d": 0.22}}, "structure": {"cell": {"a": 3.083, "b": 4.348, "c": 4.553}, "sites": [["Ti", "1a", 0, 0, 0], ["Ta", "1g", 0, 0.5, 0.5], ["V", "1d", 0.5, 0, 0.5], ["Ir", "1f", 0.5, 0.5, 0]], "relaxed_in": "r²SCAN", "starting_structure": "a calculated one from the Alexandria database"}, "ground_state": {"method": "r²SCAN", "program": "our DFT code", "energy_above_hull_meV_per_atom": 81, "magnetic_order": "antiferromagnetic"}, "notes_on_the_results": {"notes": ["Within 1.5 eV of the Fermi level the density of states, per eV and atom and averaged over about 0.1 eV, is highest (1.54) at +1.35 eV. Within 1.5 eV of the Fermi level it is lowest (0.54) at +0.05 eV."]}, "run_times": {"this_property": ["Our DFT code, r²SCAN single point with density of states (16 atoms, 200 k-points, 1,500-point k-mesh for the density of states, spin-polarised): 1.9 min on 16 vCPUs (Intel Xeon)."]}}